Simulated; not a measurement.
{"formula": "KNaTeBr6", "space_group": "P312", "property": "refractive index and optical absorption", "method": {"name": "r²SCAN with spin–orbit coupling, by independent particles, with the shift that would give HSE06's gap without the coupling, and without excitons, local fields or phonons", "program": "dft", "known_error": "In our tests it missed 15 measured gaps of compounds of Tl, Pb or Bi by 0.4 eV on average, mostly too low, and eight refractive indices were 4% too high."}, "notes": ["Each transition is smeared by 0.1 eV, which limits how well an onset is placed.", "The onsets share the error of HSE06's gap. In our tests on 150 semiconductors to which it gave 1 to 4 eV, HSE06 missed the measured gap by 0.3 eV on average, and was up to about 1 eV too narrow in ionic ones.", "The remaining notes are on the crystal's structure and ground state.", "The gap of a halide in r²SCAN+rVV10 is typically 25 to 35% too narrow, by our tests.", "With spin–orbit coupling a gap in r²SCAN+rVV10 is usually too narrow, so it needn't be nearer the real one than the gap without."], "values": {"refractive_index_at_long_wavelengths": 2.1, "electronic_permittivity": 4.39, "refractive_index_at_589_nm": 2.3, "refractive_index_at_589_nm_by_polarisation": {"across c": 2.3, "along c": 2.29}, "birefringence_at_long_wavelengths": 0.004, "birefringence_at_589_nm": 0.015, "abbe_number": 5.6, "onset_of_direct_absorption_at_1_per_μm_eV": 2.89, "onset_above_band_gap_eV": 0.04, "onset_of_direct_absorption_at_10_per_μm_eV": 2.97, "direct_absorption_at_589_nm_per_μm": 0, "efficiency_of_an_ideal_solar_cell_0.5_μm_thick_by_direct_absorption_percent": 5.9}, "structure": {"cell": {"a": 7.296, "c": 6.808}, "sites": [["K", "1a", 0, 0, 0], ["Na", "1d", "1/3", "2/3", 0.5], ["Te", "1f", "2/3", "1/3", 0.5], ["Br", "6l", 0.3763, 0.0194, 0.7336]], "relaxed_in": "r²SCAN+rVV10", "starting_structure": "a calculated one from the Alexandria database"}, "ground_state": {"method": "r²SCAN+rVV10", "program": "dft", "energy_above_hull_meV_per_atom": 42, "magnetic_order": "none"}, "notes_on_the_results": {"notes": ["Every transition is moved up by 0.44 eV, which without the coupling would make the least direct gap 3.23 eV, as in HSE06. The coupling narrows r²SCAN's least direct gap by 0.34 eV, to 2.45 eV, which the shift makes 2.89 eV. It narrows r²SCAN's band gap by 0.34 eV, and the same change turns the 3.19 eV in HSE06 into 2.85 eV.", "Up to 10 eV, the mean ε₂, smoothed by 0.1 eV, has peaks of 4.7 at 3.2 eV, 5.9 at 3.8 eV, 6.4 at 4.7 eV and 4.5 at 9.5 eV.", "Sunlight (AM1.5G) offers 2.8 mA/cm² above the band gap of 2.85 eV, of which a film 500 nm thick on a mirror, with no reflection at its front, absorbs 2.5. With only the radiative loss of a perfect absorber with that gap, a film's efficiency would be 5.9%.", "Without the coupling, by the same functional and shift, absorption would reach 1 per μm at 3.23 eV, which is 0.04 eV above its band gap of 3.19 eV; the index at 589 nm would be 2.26; the Abbe number would be 7.0; a film's efficiency would be 2.6%."]}, "run_times": {"this_property": ["r²SCAN single point, 2 runs (9 atoms): 12 s (4×4×4 k-mesh) and 13 s (150 k-points) on 4 vCPUs (Intel Xeon).", "r²SCAN single point with band energies, 2 runs (9 atoms, 4×4×4 k-mesh): 17 s (bands at 11 k-points) and 28 s (bands at 35 k-points) on 4 vCPUs (Intel Xeon).", "HSE06 single point with band energies (9 atoms, 4×4×4 k-mesh, bands at 2 k-points): 35 s on 16 vCPUs (Intel Xeon).", "r²SCAN+SOC single point with band energies (9 atoms, 4×4×4 k-mesh, with a search for the band edges over many further k-points): 16 s on 16 vCPUs (Intel Xeon).", "r²SCAN+SOC single point with independent-particle optics (9 atoms, 4×4×4 k-mesh, 16×16×16 k-mesh for the optics, 184 bands): 10 min on 16 vCPUs (Intel Xeon).", "r²SCAN single point with independent-particle optics (9 atoms, 4×4×4 k-mesh, 16×16×16 k-mesh for the optics, 92 bands): 98 s on 16 vCPUs (Intel Xeon).", "r²SCAN single point with independent-particle optics (9 atoms, 4×4×4 k-mesh, 92 bands, k·p interpolation between the k-points): 49 s on 4 vCPUs (Intel Xeon).", "Together these used 3.5 vCPU-hours."]}}